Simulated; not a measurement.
{"formula": "NaZnSbS3", "space_group": "P2_1/m", "property": "Mössbauer parameters", "of": {"nucleus": "121Sb"}, "method": {"name": "r²SCAN+rVV10", "program": "dft", "known_error": "In our tests its isomer shifts missed 16 measured ones by 0.5 mm/s on average, and its quadrupole couplings missed 83 measured ones of various elements, three of them Sb's, by 10% in the median."}, "notes": ["The parameters are for atoms at rest. Velocities are for the γ ray of 37.13 keV. The coupling is eQVzz, for the ground level's tabulated quadrupole moment Q of −543 mb (Stone, IAEA, INDC(NDS)-0833, 2021).", "The isomer shift is against InSb, from the density at the nucleus by a straight line that is fitted to the measured shifts of 16 sites. In our tests that line put InSb itself at +0.47 mm/s, and not at zero. How well it ranks similar crystals hasn't been tested.", "Spin–orbit coupling is left out, which can move the gradients at and beside Sb. In our tests it moved some heavy elements' by next to nothing, and Bi's in Bi₂Se₃ by over half.", "The remaining notes are on the crystal's structure and ground state.", "The gap in r²SCAN+rVV10 is typically 20 to 30% too narrow, by our tests."], "structure": {"cell": {"a": 7.812, "b": 3.847, "c": 10.318, "beta": 98.09}, "sites": [["Na", "2e", 0.2537, 0.25, 0.2503], ["Zn", "2e", 0.6098, 0.25, 0.0888], ["Sb", "2e", 0.1487, 0.25, 0.6431], ["S", "2e", 0.5452, 0.25, 0.8582], ["S", "2e", 0.8396, 0.25, 0.5666], ["S", "2e", 0.8936, 0.25, 0.1874]], "relaxed_in": "r²SCAN+rVV10", "starting_structure": "a calculated one from the Alexandria database"}, "values": {"sites": {"Sb": {"isomer_shift_mm_per_s": -6.17, "quadrupole_coupling_mm_per_s": 10.59, "Vzz_1e21_V_per_m2": -24.2, "asymmetry": 0.1, "Vzz_axis": "along a"}}}, "ground_state": {"method": "r²SCAN+rVV10", "program": "dft", "energy_above_hull_meV_per_atom": 97, "magnetic_order": "none"}, "notes_on_the_results": {"notes": ["By Löwdin's projections, Sb's valence shell holds 1.86 s and 2.37 p electrons, of which the p orbital along the axis of Vzz holds 0.89 electrons, and the two across it 0.74 each on average. These counts move charge from anions to cations, so they compare only between sites with like neighbours, and to about 0.03 electron. In our tests an imbalance of under 0.2 electron followed the gradient poorly. In a few test crystals an s electron was worth about −19 mm/s of shift, and a p electron +1."]}, "run_times": {"this_property": ["r²SCAN+rVV10 single point with electric field gradients (12 atoms, 120 k-points): 8 s on 16 vCPUs (Intel Xeon).", "r²SCAN+rVV10 single point (12 atoms, 120 k-points): 15 s on 16 vCPUs (Intel Xeon).", "Together these used 6.1 vCPU-minutes."]}}